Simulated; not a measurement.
{"formula": "K3YF7", "space_group": "Cm", "property": "band gap", "method": {"name": "HSE06, without phonons or spin–orbit coupling", "program": "dft", "known_error": "In our tests HSE06 and r²SCAN disagreed on which magnets are half-metals, as on Co₂MnSi and Co₂FeSi, and we have no test of one spin's gap against measurement."}, "notes": ["HSE06 exaggerates a metal's splitting of the spins, and can make a half-metal of one that really has no such gap, or no moments.", "The calculation keeps the crystal's symmetry, so it could miss a gap that needs orbitals or charges to order, or atoms to pair.", "The remaining notes are on the crystal's structure and ground state.", "r²SCAN can give a metal moments that are too large, or that the real one lacks, and can choose the wrong order."], "caution": "The crystal's structure or ground state is in some doubt; see the notes after the results.", "structure": {"cell": {"a": 9.065, "b": 8.683, "c": 6.668, "beta": 130.7}, "sites": [["K", "2a", 0, 0, 0], ["K", "4b", 0.0071, 0.2717, 0.5634], ["Y", "2a", 0.5588, 0, 0.1193], ["F", "2a", 0.3752, 0, 0.2225], ["F", "2a", 0.6824, 0, 0.9285], ["F", "2a", 0.8541, 0, 0.5042], ["F", "4b", 0.1167, 0.255, 0.27], ["F", "4b", 0.3669, 0.1821, 0.8107]], "relaxed_in": "r²SCAN", "starting_structure": "a calculated one from the Alexandria database"}, "values": {"band_gap_eV": 0.0, "gap_of_one_spin_eV": 8.98, "sizes_of_the_largest_moments_within_atomic_spheres_μB": {"F": 0.27}}, "ground_state": {"method": "r²SCAN", "program": "dft", "energy_above_hull_meV_per_atom": 71, "band_gap_eV": 0.0, "magnetic_order": "ferromagnetic", "kind_of_order_is_decided_in_this_method": false}, "notes_on_the_results": {"notes": ["The bands touch, cross or nearly do, so any gap is under 0.05 eV.", "The band edges aren't followed once the gap has closed, so how far the bands overlap or have crossed is unknown.", "It is a half-metal in HSE06: the majority spin has a gap of 8.98 eV, with the Fermi level about 1.6 eV above the gap's lower edge.", "In r²SCAN it is a half-metal too.", "The remaining notes are on the crystal's structure and ground state.", "The magnetic order is undecided, since the lowest states are too close to rank with confidence.", "The ground state's Fermi level lies about 0.3 eV below a gap of about 6.7 eV, with 1 hole between them for every 11 atoms. The crystal's carriers and moments are those of holes in its anions' p bands. A functional without exact exchange spreads such holes too far, and so can a hybrid on the same symmetric structure. A real crystal would probably trap them, on single anions or in bonds between two, and not be a magnetic metal."]}, "run_times": {"this_property": ["HSE06 single point with band energies (11 atoms, 75 k-points, bands at 11 k-points, spin-polarised): 1.7 min on 16 vCPUs (Intel Xeon)."]}}